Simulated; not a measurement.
{"material": "A free film of α (corundum, R-3c) Ga2O3 with (0001) faces, 6 layers of cations thick, at its crystal's own lattice, with 1 × (H2O taken up) on each face of the cell", "series": ["A free film of α (corundum, R-3c) Ga2O3 with (0001) faces, 6 layers of cations thick, at its crystal's own lattice, with both faces ended alike. What changes is the ending.", "A free film of α (corundum, R-3c) Ga2O3 with (0001) faces, 6 layers of cations thick, at its crystal's own lattice, with n × (H2O taken up) on each face of the cell. What changes is the number n."], "method": "Plane-wave PAW DFT in VASP 6.6.1, with static nuclei and a 600 eV cutoff, on a neutral periodic film of Ga12O20H4 with 14 Å of vacuum and a dipole correction. It was cut from the crystal's r²SCAN+rVV10 structure (indexed on a cell of 4.991, 4.991 and 13.437 Å at 90.0°, 90.0° and 120.0°), with a face of 4.991 × 4.991 Å at 60.0°. Energies are on a 2×4 k-mesh that is shifted off Γ. Levels are on a 4×4 one with Γ, which can miss a band's edge, and so are HSE06's energies, as differences from r²SCAN+rVV10's. One-shot HSE06 is HSE06's energy and levels on r²SCAN+rVV10's orbitals, without self-consistency. There is no vibrational energy, substrate or electrode. The learned potential PET-MAD, with an electrostatic term of ours, relaxed 848 arrangements of a face on 2 cuts of the crystal, with the inside held, and then 55 whole films. With its steps, r²SCAN+rVV10 relaxed 3 structures, and this is the lowest that keeps the phase. The others ended +0.01 and +0.02 eV from it. No larger cell was searched, and no other phase unless the film fell into it. Every atom was free, with no symmetry. The other functionals' values are single points on that structure and on its crystal's. By our own marks, a film keeps its phase if at most a twentieth of its middle layers' bonds break, as few are new, and as vectors they lie within 0.35 Å of the crystal's on average. A bond that moves by over 1.2 Å counts as broken.", "known_errors": ["r²SCAN+rVV10's adsorption energies of water, with no vibrations, against 10 heats measured on oxides' powders: 39% off on average (our mark is 25%), and 10 are too large in size; the changes between them are 59% off (mark 50%), and 26 of 33 go the right way. This missed our marks.", "r²SCAN+rVV10's adsorption energies of water and ammonia, with no vibrations, against 6 from thermal desorption off single faces of TiO2 and MgO: 24% off on average (our mark is 25%), and 5 are too large in size; the changes between them are 40% off (mark 50%), and 6 of 6 go the right way. This met our marks.", "r²SCAN+rVV10's surface energies with water, against 7 measured on powders: 62% off on average (our mark is 25%), and 0 are too large in size; the changes between them are 92% off (mark 50%), and 13 of 17 go the right way. This missed our marks.", "The crystals' ionisation energies in HSE06, one-shot or self-consistent, against 9 from photoemission on oxides and GaN: 7% off on average (our mark is 10%), and 3 are too large in size; the changes between them are 71% off (mark 50%), and 24 of 27 go the right way. This missed our marks.", "A search with twice the effort, from another seed, found a lower form, by over 0.02 J/m², in 3 of 34 films with an ending or moved ions that keep their phase. The largest gain was 0.09 J/m², or 8% of their mean surface energy.", "The records give the forms so found, but a film with no such start may have missed as much.", "With hydrogen on the faces, the levels depend on which of several nearly tied arrangements is lowest. In 33 of our first 94 watered films with several forms, those within 0.1 eV of each other differed by over 0.5 eV in the vacuum's step, and by up to 1.9 eV, or 30% of an ionisation energy.", "In PBEsol, Quantum ESPRESSO's energies for each area differ from VASP's by 1.1% on average, in 82 of our bare films.", "On average over the 11 of our bare Ga2O3 films that had both, one-shot HSE06 differs from self-consistent HSE06 by 0.3% in the energy for each area, +0.09 eV (+1.2%) in the ionisation energy and +0.02 eV (+0.5%) in the gap."], "thickness_at_the_crystal's_density_nm": 1.34, "r²SCAN+rVV10_phase": "Of the 48 bonds that its middle has as cut, it has broken 0, and it has made 0 new. As vectors they lie 0.05 Å from the crystal's. The coordination there is 5.7. So it keeps its phase.", "energies": {"about": "The film's energy over that of its crystal and the gases, for the area of its two faces, so it's their mean. The cell takes up 2 H2O, as free molecules at 0 K.", "surface_energy_J_per_m2": {"r²SCAN+rVV10": 0.54, "r²SCAN": 0.362, "PBEsol": 0.312, "LDA": 0.31, "one-shot HSE06": 0.254, "spread_as_percent_of_the_main_value": 53}, "the_compound's_usual_phase": "β (C2/m)", "the_film's_energy_over_that_phase's_crystal_and_the_gases_meV_per_cation": {"r²SCAN+rVV10": 119.9, "r²SCAN": 109.7, "PBEsol": 94.8, "LDA": 63.5, "one-shot HSE06": 129.5}, "its_own_crystal's_part_of_that_meV_per_cation": {"r²SCAN+rVV10": -1.3, "r²SCAN": 28.6, "PBEsol": 24.7, "LDA": -6.1, "one-shot HSE06": 72.4}, "coverage": "4.64 × (H2O taken up) per nm²", "energy_of_the_change_from_the_bare_film_eV": {"for": "each (H2O taken up)", "r²SCAN+rVV10": -1.295, "r²SCAN": -1.212, "PBEsol": -1.073, "LDA": -1.324, "one-shot HSE06": -1.091, "methods_agree_on_the_sign": "yes"}}, "r²SCAN+rVV10_stress": {"about": "The film's stress beyond its crystal's, as the mean of its two faces. It's positive where a face would shrink, and x is along the cell's first axis.", "surface_stress_N_per_m": {"xx": -1.1, "yy": -1.87, "xy": 0.22}}, "levels_eV": {"the_top's_vacuum_over_the_bottom's": {"r²SCAN+rVV10": 0.01, "r²SCAN": 0.01, "PBEsol": 0.01, "LDA": 0.01}, "about_the_edges": "Against the vacuum beside each face. The film's own edges are its last filled and first empty levels, wherever in the film they lie. The crystal's edges are those of the bulk, placed by the mean potential at the middle layers' cations, so they leave out surface states and confinement.", "the_film's_own_edges": {"r²SCAN+rVV10": {"top": {"ionisation_energy": 7.75, "electron_affinity": 4.18}, "bottom": {"ionisation_energy": 7.74, "electron_affinity": 4.18}, "gap": 3.56}, "one-shot HSE06": {"top": {"ionisation_energy": 8.68, "electron_affinity": 3.88}, "bottom": {"ionisation_energy": 8.67, "electron_affinity": 3.88}, "gap": 4.8}}, "the_crystal's_edges": {"r²SCAN+rVV10": {"top": {"ionisation_energy": 8.01, "electron_affinity": 4.5}, "bottom": {"ionisation_energy": 8.01, "electron_affinity": 4.49}, "gap": 3.51}, "one-shot HSE06": {"top": {"ionisation_energy": 8.8, "electron_affinity": 4.19}, "bottom": {"ionisation_energy": 8.79, "electron_affinity": 4.19}, "gap": 4.6}}, "change_in_the_crystal's_ionisation_energy_from_the_bare_film_as_the_faces'_mean": {"r²SCAN+rVV10": 0.77, "one-shot HSE06": 0.76, "methods_agree_on_the_sign": "yes"}}, "r²SCAN+rVV10_structure": {"about": "Coordinations are Hoppe's effective ones, with their weighted bond lengths. An anion's charge is Bader's, with its hydrogens'. A face's anions are those down to 1.2 Å under its outer layer of cations. As cut, each layer has cations at more than one height, and the spacings are between the layers' mean heights, not between single planes.", "space_group_within_0.05_A": "P1", "its_cut_leaves_two_like_faces": true, "the_crystal": {"coordination": 5.7, "bond_A": 1.984, "bader_charge_e": 1.98, "anions": ["6 O on 4 cations at 2.00 Å, -1.32 e"]}, "layers_of_cations_from_the_top": {"coordination": [4.8, 5.7, 5.7, 5.7, 5.7, 4.8], "bond_A": [1.91, 1.982, 1.983, 1.983, 1.982, 1.91], "bader_charge_e": [1.95, 1.98, 1.97, 1.97, 1.98, 1.95]}, "spacings_between_them_A": [2.078, 2.29, 2.232, 2.29, 2.077], "their_changes_from_the_crystal's_percent": [-7.2, 2.3, -0.4, 2.2, -7.3], "each_face's_anions_and_any_foreign_ones_inside": {"top": ["2 O on 3 cations at 1.89 Å, -1.30 e", "1 OH on 1 cation at 1.79 Å, -0.64 e", "1 OH on 3 cations at 2.05 Å, -0.65 e"], "bottom": ["2 O on 3 cations at 1.89 Å, -1.30 e", "1 OH on 1 cation at 1.79 Å, -0.64 e", "1 OH on 3 cations at 2.05 Å, -0.65 e"]}, "cell_A": [[4.991, 0.0, 0.0], [2.495, 4.322, 0.0], [0.0, 0.0, 31.0]], "fractional_positions": {"H": "0.2392 0.2554 0.7749; 0.8030 0.9267 0.7092; 0.0673 0.5304 0.2908; 0.8325 0.0938 0.2251", "O": "0.3268 0.3615 0.7597; 0.6736 0.9869 0.6836; 0.9794 0.3084 0.6796; 0.3020 0.6841 0.6784; 0.3656 0.9652 0.6087; 0.9659 0.6671 0.6081; 0.6725 0.3437 0.6078; 0.3350 0.6338 0.5362; 0.0314 0.3301 0.5361; 0.6348 0.0280 0.5355; 0.9998 0.6962 0.4645; 0.6985 0.3011 0.4638; 0.3044 0.9975 0.4636; 0.3535 0.6604 0.3921; 0.9703 0.3671 0.3917; 0.6681 0.9673 0.3913; 0.3240 0.0310 0.3215; 0.6254 0.3537 0.3204; 0.9981 0.6596 0.3164; 0.0264 0.0049 0.2403", "Ga": "0.2941 0.3511 0.7023; 0.6587 0.6463 0.6514; 0.0089 0.9912 0.6380; 0.3315 0.3305 0.5817; 0.6685 0.6647 0.5621; 0.0006 0.9967 0.5098; 0.3345 0.3307 0.4901; 0.6698 0.6641 0.4378; 0.9994 0.0015 0.4182; 0.3377 0.3241 0.3620; 0.6427 0.6743 0.3486; 0.9830 0.0390 0.2976"}}, "run_times": ["a crystal's r²SCAN+rVV10 relaxation in VASP, with steps from PET-MAD, 2 runs (10 atoms): 616 to 629 s each on 16 vCPUs (AMD EPYC).", "a search of the faces with the learned potential PET-MAD, 8 runs (30 to 36 atoms): 75 to 257 s each on 16 vCPUs (AMD EPYC, Intel Xeon).", "a film's r²SCAN+rVV10 relaxation in VASP, with steps from PET-MAD, 4 runs (30 to 36 atoms): 682 to 1,873 s each on 16 vCPUs (AMD EPYC, Intel Xeon).", "relaxations with the learned potential PET-MAD, 3 runs (30 to 36 atoms): 20 to 44 s each on 8 vCPUs (AMD EPYC).", "a film's single points in VASP, in r²SCAN+rVV10, r²SCAN, PBEsol and the LDA, with Bader's charges by critic2, 2 runs (30 to 36 atoms): 481 to 692 s each on 16 vCPUs (AMD EPYC, Intel Xeon).", "a film's one-shot HSE06 single point in VASP, after one in r²SCAN+rVV10, 2 runs (30 to 36 atoms): 1,054 to 1,087 s each on 16 vCPUs (AMD EPYC).", "a crystal's single points in VASP, in r²SCAN+rVV10, r²SCAN, PBEsol and the LDA, with Bader's charges by critic2 (10 atoms): 404 s on 8 vCPUs (AMD EPYC).", "a crystal's one-shot HSE06 single point in VASP, after one in r²SCAN+rVV10, 3 runs (10 atoms): 357 to 464 s each on 16 vCPUs (AMD EPYC, Intel Xeon).", "a crystal's single points in VASP, in r²SCAN+rVV10, r²SCAN, PBEsol and the LDA, with Bader's charges by critic2, 2 runs (10 atoms): 281 to 400 s each on 16 vCPUs (AMD EPYC, Intel Xeon).", "a molecule's r²SCAN+rVV10 relaxation in VASP, and its single points in the other functionals (3 atoms): 457 s on 16 vCPUs (AMD EPYC)."]}